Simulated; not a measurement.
{"formula": "Lu2CoGa8", "space_group": "P4/mmm", "property": "Bader charges", "method": {"name": "r²SCAN, with Bader's analysis of the density", "program": "our DFT code", "known_error": "In our tests on over 100 crystals, our DFT code's and VASP's mean charges of an element differed by 0.01 e in the median, and by about 0.3 e at most, in perchlorates, where our DFT code's match a calculation with all the electrons."}, "notes": ["Sites are numbered by element in the order of the structure's list, and are given only where an element's atoms differ by 0.05 e or more.", "A Bader charge is not an oxidation state: in a salt it's usually smaller, and in an alloy it also counts how the atoms share the space.", "Our own script averages the atoms' charges, and gives any maximum of the density on a bond between two like atoms of a non-metal or metalloid to those atoms.", "Electrons between the atoms, as in an electride, count as an atom's unless the density has a maximum there."], "values": {"mean_charges_e": {"Lu": 1.43, "Co": -0.57, "Ga": -0.29}, "charges_of_unlike_sites_e": {"Ga1": -0.47, "Ga2": -0.52, "Ga3": -0.08}, "mean_basin_volumes_Å3": {"Lu": 14.3, "Co": 13.8, "Ga": 18.0}}, "structure": {"cell": {"a": 4.149, "c": 10.829}, "sites": [["Lu", "2g", 0, 0, 0.3073], ["Co", "1a", 0, 0, 0], ["Ga", "2e", 0, 0.5, 0.5], ["Ga", "2h", 0.5, 0.5, 0.3037], ["Ga", "4i", 0, 0.5, 0.118]], "relaxed_in": "r²SCAN", "starting_structure": "a calculated one from the Materials Project"}, "ground_state": {"method": "r²SCAN", "program": "our DFT code", "energy_above_hull_meV_per_atom": 0, "magnetic_order": "none"}, "run_times": {"this_property": ["Our DFT code, r²SCAN single point with Bader charges (11 atoms, 486 k-points): 61 s on 4 vCPUs (AMD EPYC)."]}}